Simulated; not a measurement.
{"formula": "RbPbLaCl6", "space_group": "P-31c", "property": "Bader charges", "method": {"name": "r²SCAN+rVV10, with Bader's analysis of the density", "program": "our DFT code", "known_error": "In our tests on over 100 crystals, our DFT code's and VASP's mean charges of an element differed by 0.01 e in the median, and by about 0.3 e at most, in perchlorates, where our DFT code's match a calculation with all the electrons."}, "notes": ["A Bader charge is not an oxidation state: in a salt it's usually smaller, and in an alloy it also counts how the atoms share the space.", "Our own script averages the atoms' charges, and gives any maximum of the density on a bond between two like atoms of a non-metal or metalloid to those atoms.", "The values leave out spin–orbit coupling.", "The remaining notes are on the crystal's structure and ground state.", "Without spin–orbit coupling, the gap in r²SCAN+rVV10 of a halide of Tl or Pb is typically about 10% too narrow.", "With spin–orbit coupling a gap in r²SCAN+rVV10 is usually too narrow, so it needn't be nearer the real one than the gap without."], "values": {"mean_charges_e": {"Rb": 0.88, "Pb": 1.35, "La": 2.12, "Cl": -0.72}, "mean_basin_volumes_Å3": {"Rb": 29.1, "Pb": 24.4, "La": 21.0, "Cl": 37.7}}, "structure": {"cell": {"a": 7.501, "c": 13.012}, "sites": [["Rb", "2b", 0, 0, 0], ["Pb", "2c", "1/3", "2/3", 0.25], ["La", "2d", "2/3", "1/3", 0.25], ["Cl", "12i", 0.0092, 0.3741, 0.6303]], "relaxed_in": "r²SCAN+rVV10", "starting_structure": "a calculated one from the Alexandria database"}, "ground_state": {"method": "r²SCAN+rVV10", "program": "our DFT code", "energy_above_hull_meV_per_atom": 94, "magnetic_order": "none"}, "notes_on_the_results": {"notes": ["The basins leave out 5% of the cell, where the density is under 0.001 electrons per bohr³."]}, "run_times": {"this_property": ["Our DFT code, r²SCAN+rVV10 single point with Bader charges (18 atoms, 75 k-points): 14 s on 16 vCPUs (Intel Xeon)."]}}